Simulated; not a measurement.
{"formula": "Fe(SO4)2", "space_group": "C2/m", "property": "Bader charges", "method": {"name": "r²SCAN+U+rVV10 (U = 2.5 eV on Fe), with Bader's analysis of the density", "program": "our DFT code", "known_error": "In our tests on over 100 crystals, our DFT code's and VASP's mean charges of an element differed by 0.01 e in the median, and by about 0.3 e at most, in perchlorates, where our DFT code's match a calculation with all the electrons."}, "notes": ["Sites are numbered by element in the order of the structure's list, and are given only where an element's atoms differ by 0.05 e or more.", "A Bader charge is not an oxidation state: in a salt it's usually smaller, and in an alloy it also counts how the atoms share the space.", "Our own script averages the atoms' charges, and gives any maximum of the density on a bond between two like atoms of a non-metal or metalloid to those atoms.", "The remaining notes are on the crystal's structure and ground state.", "In our tests on oxides, the gap in r²SCAN with a U missed measured ones by 0.5 eV on average, and was about as often too wide as too narrow.", "r²SCAN+U+rVV10 can choose the wrong magnetic order, or give one to a crystal that really has none."], "caution": "The crystal's structure or ground state is in some doubt; see the notes after the results.", "values": {"mean_charges_e": {"Fe": 2.02, "S": 4.0, "O": -1.25}, "charges_of_unlike_sites_e": {"O1": -1.37, "O2": -1.3, "O3": -1.18}, "mean_basin_volumes_Å3": {"Fe": 7.5, "S": 3.7, "O": 15.4}}, "structure": {"cell": {"a": 9.191, "b": 6.62, "c": 4.612, "beta": 96.75}, "sites": [["Fe", "2a", 0, 0, 0], ["S", "4i", 0.2014, 0, 0.6581], ["O", "4i", 0.1661, 0, 0.3399], ["O", "4i", 0.3541, 0, 0.7504], ["O", "8j", 0.118, 0.1727, 0.7894]], "relaxed_in": "r²SCAN+U+rVV10 (U = 2.5 eV on Fe)", "starting_structure": "a calculated one from the Alexandria database"}, "ground_state": {"method": "r²SCAN+U+rVV10", "program": "our DFT code", "energy_above_hull_meV_per_atom": 153, "magnetic_order": "antiferromagnetic"}, "notes_on_the_results": {"notes": ["The remaining notes are on the crystal's structure and ground state.", "The crystal's relaxation moved far from the starting structure."]}, "run_times": {"this_property": ["Our DFT code, r²SCAN+U+rVV10 single point with Bader charges (22 atoms, 144 k-points, spin-polarised): 35 s on 16 vCPUs (Intel Xeon)."]}}